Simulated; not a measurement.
{"series": "Exchange of hydroxide, oxide or water for Cl⁻, and a proton, to give M(VI) with 1 × chloride, at a net charge of −1", "what_changes": "the element M", "about": "These values are gathered from the members' own records, and the series may have further members that aren't given here. A pair of members is compared in the methods that have both. The methods disagree on it if two put it in opposite orders, each by more than any stated margin, and it's otherwise too close to tell if one is within that margin. Signs are counted likewise. A percentage is null where the mean size is within the margin. Agreement between methods doesn't show that they're right.", "quantities": [{"quantity": "log₁₀ K of exchange, with 12 outer waters", "methods_and_checks": ["Single points in def2-TZVPD and SMD water, with any CCSD(T) in a local approximation (DLPNO) and near its basis limit, on B3LYP-D4's structures and vibrations of the lowest forms that a learned potential proposed, at 25 °C. Any CCSD(T) has ωB97M-V's outer waters. All methods share their arrangements, which scatter by about 6 kJ/mol a solute, so small differences between members may be chance. We found too few measured constants of this sort to check it. As a rough guide, this is the check of our binding constants. Against 553 binding constants that were measured, or follow from measured constants, ωB97M-V's values with 12 outer waters were 2.5 powers of ten off on average (50% of their mean size), with a mean error of +1.8.", "The local approximation can err more for a metal's oxo ions than for other species. On seven such reactions it was within 0.04 eV of canonical CCSD(T) for four, and off by 1.0, 2.2 and 2.3 powers of ten for the rest, the last being for HMnO₄'s pKa with no outer waters, which it puts at −2.0 against the canonical −4.3 (about 50% off)."], "members": [{"member": "Cr", "note": "[CrO₃(OH)]⁻ + Cl⁻ + H⁺ ⇌ [CrO₃Cl]⁻ + H₂O. Its record lists a doubt.", "ωB97M-V": -1.4, "PBE0-D3(BJ)": -3.5, "r²SCAN-D4": -5.1}, {"member": "Mo", "note": "[MoO₃(OH)]⁻ + Cl⁻ + H⁺ ⇌ [MoO₃Cl]⁻ + H₂O.", "ωB97M-V": -3.9, "PBE0-D3(BJ)": -5.4, "r²SCAN-D4": -6.7}, {"member": "W", "note": "[WO₃(OH)]⁻ + Cl⁻ + H₂O + H⁺ ⇌ [WO₂Cl(OH)₂(H₂O)]⁻.", "ωB97M-V": 1.2, "PBE0-D3(BJ)": -3.7, "r²SCAN-D4": -1.0, "CCSD(T)": 0.8}]}, {"quantity": "log₁₀ K of exchange, with no outer waters", "methods_and_checks": ["Single points in def2-TZVPD and SMD water, with any CCSD(T) in a local approximation (DLPNO) and near its basis limit, on B3LYP-D4's structures and vibrations of the lowest forms that a learned potential proposed, at 25 °C. Each species' form was chosen by ωB97M-V, allowing for outer waters, and so needn't be its lowest without them, or in another method. We found too few measured constants of this sort to check it. As a rough guide, this is the check of our binding constants. Against 553 binding constants that were measured, or follow from measured constants, ωB97M-V's values with no outer waters were 9.3 powers of ten off on average (185% of their mean size), with a mean error of +9.3.", "The local approximation can err more for a metal's oxo ions than for other species. On seven such reactions it was within 0.04 eV of canonical CCSD(T) for four, and off by 1.0, 2.2 and 2.3 powers of ten for the rest, the last being for HMnO₄'s pKa with no outer waters, which it puts at −2.0 against the canonical −4.3 (about 50% off)."], "members": [{"member": "Cr", "note": "[CrO₃(OH)]⁻ + Cl⁻ + H⁺ ⇌ [CrO₃Cl]⁻ + H₂O. Its record lists a doubt.", "ωB97M-V": 6.8, "PBE0-D3(BJ)": 9.7, "r²SCAN-D4": 7.9, "LC-ωPBE-D3(BJ)": 10.1}, {"member": "Mo", "note": "[MoO₃(OH)]⁻ + Cl⁻ + H⁺ ⇌ [MoO₃Cl]⁻ + H₂O.", "ωB97M-V": 4.9, "PBE0-D3(BJ)": 8.3, "r²SCAN-D4": 7.1, "LC-ωPBE-D3(BJ)": 7.9}, {"member": "W", "note": "[WO₃(OH)]⁻ + Cl⁻ + H₂O + H⁺ ⇌ [WO₂Cl(OH)₂(H₂O)]⁻.", "ωB97M-V": 4.4, "PBE0-D3(BJ)": 6.1, "r²SCAN-D4": 7.0, "LC-ωPBE-D3(BJ)": 6.9, "CCSD(T)": 5.7}]}, {"quantity": "the product's shortest bond from the centre to that ligand, in Å", "methods_and_checks": ["B3LYP-D4 in C-PCM water, with no outer waters. Each species' form was chosen by ωB97M-V, allowing for outer waters, and so needn't be its lowest without them, or in another method."], "members": [{"member": "Cr", "note": "In [CrO₃Cl]⁻.", "B3LYP-D4": 2.203}, {"member": "Mo", "note": "In [MoO₃Cl]⁻.", "B3LYP-D4": 2.33}, {"member": "W", "note": "In [WO₂Cl(OH)₂(H₂O)]⁻.", "B3LYP-D4": 2.648}]}]}